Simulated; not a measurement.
{"formula": "K3PdIn2O6", "space_group": "C2/m", "property": "band gap", "method": {"name": "HSE06, without phonons or spin–orbit coupling", "program": "dft", "known_error": "In our one test on a magnet of a 4d or 5d metal HSE06's gap was about 2 eV wider than the measured one, and in 44 magnetic insulators of 3d metals it missed by 0.7 eV on average."}, "notes": ["Whether the gap is direct is judged in the zone of the magnetic cell, which is twice as large as the crystal's primitive cell and folds its bands.", "Excitations within a partly filled d shell can absorb light far below this gap.", "HSE06 with spin–orbit coupling isn't set up here for magnets.", "Spin–orbit coupling, which is left out, may change this gap.", "The remaining notes are on the crystal's structure and ground state.", "r²SCAN can choose the wrong magnetic order, or give one to a crystal that really has none."], "values": {"band_gap_eV": 2.53, "gap_type": "indirect", "least_direct_gap_eV": 2.61, "band_gap_with_spin_orbit_eV": null, "sizes_of_the_largest_moments_within_atomic_spheres_μB": {"Pd": 0.57, "O": 0.15}}, "structure": {"cell": {"a": 5.82, "b": 9.686, "c": 6.372, "beta": 108.84}, "sites": [["K", "2a", 0, 0, 0], ["K", "4g", 0, 0.3343, 0], ["Pd", "2d", 0, 0.5, 0.5], ["In", "4h", 0, 0.1645, 0.5], ["O", "4i", 0.2179, 0, 0.6988], ["O", "8j", 0.2184, 0.3401, 0.6772]], "relaxed_in": "r²SCAN", "starting_structure": "a calculated one from the Alexandria database"}, "ground_state": {"method": "r²SCAN", "program": "dft", "energy_above_hull_meV_per_atom": 50, "band_gap_eV": 1.2, "magnetic_order": "antiferromagnetic"}, "run_times": {"this_property": ["HSE06 single point with band energies (24 atoms, 30 k-points, bands at 6 k-points, spin-polarised): 42 s on 16 vCPUs (AMD EPYC)."]}}